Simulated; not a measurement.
{"formula": "BaY2S4", "space_group": "Cmcm", "property": "band gap", "method": {"name": "HSE06, without phonons or spin–orbit coupling, but for the values that name the coupling", "program": "dft", "known_error": "In our tests on 150 semiconductors to which it gave 1 to 4 eV, HSE06 missed the measured gap by 0.3 eV on average, and was up to about 1 eV too narrow in ionic ones."}, "notes": ["HSE06's band edges were sought on its k-mesh, at points where the ground state's bands lie at or near their edges, and where its own levels pointed to a narrower gap. So a place that symmetry doesn't fix is usually taken from those bands, and is only rough.", "Coordinates of k are in the reciprocal axes of the conventional cell."], "caution": "The crystal's structure or ground state is in some doubt; see the notes after the results.", "structure": {"cell": {"a": 4.026, "b": 13.143, "c": 13.567}, "sites": [["Ba", "4c", 0, 0.1108, 0.25], ["Y", "8f", 0, 0.3653, 0.0671], ["S", "4a", 0, 0, 0], ["S", "4c", 0, 0.4358, 0.25], ["S", "8f", 0, 0.2671, 0.6107]], "relaxed_in": "r²SCAN+rVV10", "starting_structure": "a calculated one from the Alexandria database"}, "values": {"band_gap_eV": 2.19, "gap_type": "indirect", "valence_top_at": "Γ", "conduction_bottom_at": "zone-boundary point k = (0, 1, 0)", "least_direct_gap_eV": 2.45, "least_direct_gap_at": "near k = (0, 1, 0.17)", "band_gap_with_spin_orbit_eV": 2.17}, "ground_state": {"method": "r²SCAN+rVV10", "program": "dft", "energy_above_hull_meV_per_atom": 29, "band_gap_eV": 1.64, "magnetic_order": "none"}, "notes_on_the_results": {"notes": ["The gap with spin–orbit coupling is HSE06's, less the 0.02 eV that the coupling takes from the gap in r²SCAN on this structure.", "The remaining notes are on the crystal's structure and ground state.", "The crystal lies 29 meV per atom above another structure of this formula, one from the Materials Project in space group Pnma."]}, "run_times": {"this_property": ["HSE06 single point with band energies (14 atoms, 24 k-points, bands at 3 k-points): 16 s on 16 vCPUs (AMD EPYC).", "r²SCAN single point, 2 runs (14 atoms): 11 s (24 k-points) and 16 s (108 k-points) on 4 vCPUs (AMD EPYC).", "r²SCAN single point with band energies (14 atoms, 24 k-points, bands at 61 k-points): 9 s on 16 vCPUs (AMD EPYC).", "r²SCAN single point with band energies, 2 runs (14 atoms, 24 k-points): 10 s (bands at 10 k-points) and 13 s (bands at 9 k-points) on 4 vCPUs.", "r²SCAN+SOC single point with band energies (14 atoms, 24 k-points, with a search for the band edges over many further k-points): 16 s on 16 vCPUs (AMD EPYC).", "Together these used 14 vCPU-minutes.", "Of these, the runs added for a study of the band edges with spin–orbit coupling (methods run: r²SCAN, r²SCAN+SOC) used 10 vCPU-minutes.", "A calculation may also rest on runs that weren't added for it."]}}